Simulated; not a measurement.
{"formula": "LaScTcO6", "space_group": "C2", "property": "relaxed structure and formation energy", "method": {"name": "r²SCAN", "program": "dft", "known_error": "On oxides and halides in our tests, it missed measured formation enthalpies by 0.07 eV per atom and volumes by 1% on average. Its competing phases and elements may have used any of our builds. Put on one zero, their energies agreed within 0.13 meV per atom in nine of ten, but about one magnetic run in fifty ended in another state."}, "notes": ["A learned potential took the relaxation's first steps, and DFT finished it. No distortion of lower symmetry was looked for, except any that an order of spins or orbitals brings, so the crystal may be unstable against one.", "The hull is built from a list of measured and predicted phases of these elements, in the same method. Most of those were relaxed by a learned potential and then loosely by DFT, which in a few left the potential's cell as it was.", "In our tests the cohesive energies of 22 transition metals missed by 0.4 eV per atom on average, and a compound carries its elements' errors in proportion.", "The density takes Tc's mass number as 98.", "A label such as La1 counts that element's sites, in the structure's order.", "Our list of phases has no other structure of this formula, so none was compared.", "Technetium has no stable isotope, so this crystal is radioactive.", "r²SCAN can choose the wrong magnetic order, or give one to a crystal that really has none."], "caution": "Some of these results are doubtful; see the notes after them.", "values": {"formation_energy_eV_per_atom": -2.79, "energy_above_hull_meV_per_atom": 68, "cohesive_energy_eV_per_atom": 6.26, "band_gap_eV": 0.32, "gap_is_direct": false, "least_direct_gap_eV": 0.35, "density_g_per_cm3": 5.21, "volume_Å3_per_atom": 13.37, "magnetic_order": "ferromagnetic", "kind_of_order_is_decided_in_this_method": true, "net_moment_μB_per_formula_unit": 1.0, "dimensions_of_bonding": 3, "is_polar": true, "nearest_neighbours_Å": {"Tc–O": 1.79, "Sc–O": 2.04, "La–O": 2.38}, "neighbours": {"La1": "8 O at 2.38 to 2.73 Å", "La2": "8 O at 2.43 to 2.74 Å", "Sc": "6 O at 2.04 to 2.19 Å [ScO₆ octahedron, angles 74 to 106°]", "Tc": "6 O at 1.79 to 2.04 Å [TcO₆ octahedron, uneven bonds, angles 80 to 103°]", "O1": "1 Tc at 2.04 Å, 1 Sc at 2.06 Å (Tc–O–Sc 97°) and 2 La at 2.50 and 2.55 Å", "O2, O4 and O6": "1 Tc at 1.79 to 1.93 Å, 1 Sc at 2.06 to 2.19 Å (Tc–O–Sc 98 to 101°) and 1 La at 2.49 to 2.73 Å", "O3": "1 Tc at 2.01 Å, 1 Sc at 2.08 Å (Tc–O–Sc 98°) and 2 La at 2.38 and 2.74 Å", "O5": "1 Tc at 1.91 Å, 1 Sc at 2.04 Å (Tc–O–Sc 100°) and 1 La at 2.43 Å"}, "shortest_distances_of_other_pairs_Å": {"Sc–Tc": 3.02, "La–Tc": 3.55, "La–Sc": 3.59}, "lowest_mixture_of_other_formulas": [{"formula": "La2Tc2O9", "space_group": "P-1", "share_of_atoms": 0.722, "formation_energy_eV_per_atom": -2.473, "structure_is_by_analogy": true}, {"formula": "Sc2O3", "space_group": "Ia-3", "share_of_atoms": 0.278, "formation_energy_eV_per_atom": -3.857, "structure_is_from": "the Materials Project"}], "energy_above_that_mixture_meV_per_atom": 68}, "structure": {"cell": {"a": 11.208, "b": 8.887, "c": 5.362, "beta": 115.71}, "sites": [["La", "2a", 0, 0, 0], ["La", "2b", 0, 0.3614, 0.5], ["Sc", "4c", 0.2341, 0.5888, 0.1779], ["Tc", "4c", 0.2341, 0.7577, 0.68], ["O", "4c", 0.1356, 0.2099, 0.922], ["O", "4c", 0.1365, 0.7616, 0.3138], ["O", "4c", 0.1403, 0.1324, 0.4087], ["O", "4c", 0.1421, 0.5926, 0.7521], ["O", "4c", 0.1436, 0.4163, 0.2781], ["O", "4c", 0.1489, 0.8977, 0.8068]], "relaxed_in": "r²SCAN", "before_relaxation": {"source": "a calculated one from the Alexandria database", "space_group": "P312", "cell": {"a": 5.323, "c": 5.171}, "sites": [["La", "1a", 0, 0, 0], ["Sc", "1d", "1/3", "2/3", 0.5], ["Tc", "1f", "2/3", "1/3", 0.5], ["O", "6l", 0.3751, 0.0234, 0.7116]]}}, "notes_on_the_results": {"notes": ["The crystal's relaxation began in space group P312 with 9 atoms in the primitive cell, and didn't keep that symmetry.", "Through its 8 O, each La shares edges with 2 La, 2 Sc and 2 Tc, and corners with 4 Sc and 4 Tc. Through its 6 O, Sc shares edges with 2 La and 3 Tc, and corners with 4 La. Through its 6 O, Tc shares edges with 2 La and 3 Sc, and corners with 4 La.", "The formation energy is relative to double hcp La, hcp Sc (ferromagnetic in r²SCAN, unlike the real metal; the moments lower that metal by about 40 meV per Sc atom), hcp Tc and O₂ molecules.", "The band gap is indirect, from the zone-boundary point k = (0.5, 0.5, 0) to a point near k = (0, 0.61, 0). Both edges of the gap belong to the majority spin. The least direct gap within one spin lies at a point near k = (0.43, 0, −0.15). Here k is in the reciprocal axes of the conventional cell.", "Without a U, the gap in r²SCAN of a compound with moments on an open d shell can be several times too narrow."]}, "run_times": {"relaxation_and_ground_state": ["The learned potential PET-MAD, first guess at the structure, which DFT may not use (9 atoms): 14 s on 4 vCPUs (AMD EPYC).", "r²SCAN single point, 10 runs (9 atoms): from 14 s (81 k-points, spin-polarised) to 39 s (384 k-points, spin-polarised, light settings) on 4 vCPUs (Intel Xeon), summing to 4.7 min.", "r²SCAN single point, 12 runs (spin-polarised): from 15 s (18 atoms, 150 k-points, light settings) to 4.8 min (36 atoms, 384 k-points) on 16 vCPUs, summing to 18 min.", "r²SCAN relaxation, 5 runs (spin-polarised): from 16 s (9 atoms, 300 k-points, 2 steps) to 3.0 min (36 atoms, 45 k-points, 23 steps) on 16 vCPUs (Intel Xeon), summing to 7.1 min.", "r²SCAN single point with band energies, 3 runs (18 atoms, 175 k-points, spin-polarised): from 39 s (bands at 26 k-points) to 60 s (bands at 85 k-points) on 16 vCPUs (Intel Xeon), summing to 2.5 min.", "Together these used 7.6 vCPU-hours."]}}